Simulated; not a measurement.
{"formula": "C3H16As2N2O8", "space_group": "C2/c", "property": "relaxed structure and formation energy", "method": {"name": "r²SCAN+rVV10", "program": "dft", "known_error": "On molecular and organic crystals with hydrogen in our tests, none with a Hubbard U, it put 14 formation energies 0.1 eV per atom below their measured enthalpies, and made volumes 5% too small, on average. Its competing phases and elements may have used any of our builds. Put on one zero, their energies agreed within 0.13 meV per atom in nine of ten, but about one magnetic run in fifty ended in another state."}, "notes": ["The hull is built from a list of measured and predicted phases of these elements, in the same method. Most of those were relaxed by a learned potential and then loosely by DFT, which in a few left the potential's cell as it was.", "The formation energy leaves out zero-point energy, which matters with so much hydrogen, and in our tests those of compounds rich in N–H bonds lay 0.06 to 0.19 eV per atom below their measured enthalpies.", "The cohesive energy is relative to free atoms, and not to free molecules.", "An organic compound can lie far above the hull and still keep, since its bonds change only over high barriers.", "The groups are judged by their atoms' distances, and leave out bonds to metals.", "A label such as C1 counts that element's sites, in the structure's order.", "Our list of phases has no other structure of this formula, so none was compared.", "In a crystal of molecules, the gap in r²SCAN+rVV10 was typically 35 to 45% narrower than by G₀W₀ in our tests."], "values": {"formation_energy_eV_per_atom": -0.754, "energy_above_hull_meV_per_atom": 102, "cohesive_energy_eV_per_atom": 3.95, "band_gap_eV": 5.15, "gap_is_direct": false, "least_direct_gap_eV": 5.2, "density_g_per_cm3": 2.32, "volume_Å3_per_atom": 8.27, "magnetic_order": "none", "covalent_groups_of_non_metals_per_formula_unit": {"C3H12N2": 1, "H2AsO4": 2}, "dimensions_of_bonding": 0, "is_polar": false, "nearest_neighbours_Å": {"H–O": 1.01, "H–N": 1.03, "C–H": 1.09, "As–O": 1.65}, "neighbours": {"C1": "2 H at 1.09 Å (108° apart) and 2 C at 1.52 Å (C–C–C 111°)", "C2": "2 H at 1.09 Å (109° apart), 1 N at 1.49 Å and 1 C at 1.52 Å (N–C–C 111°)", "H1 and H7": "1 O at 1.01 Å, facing 1 O at 1.56 to 1.60 Å (O–H···O 167 to 176°)", "H2, H3 and H4": "1 C at 1.09 Å", "H5 and H6": "1 N at 1.03 to 1.04 Å, facing 1 O at 1.81 to 1.93 Å (N–H···O 155 to 156°)", "H8": "1 N at 1.05 Å, facing 1 O at 1.70 Å (N–H···O 162°)", "As": "4 O at 1.65 to 1.73 Å [AsO₄ tetrahedron, angles 104 to 116°]", "O1 and O3": "1 H at 1.01 Å and 1 As at 1.72 to 1.73 Å", "O2": "2 H at 1.56 and 1.60 Å (bonded to other atoms) and 1 As at 1.68 Å", "O4": "1 As at 1.65 Å", "N": "3 H (1 at 1.03, 1 at 1.04 and 1 at 1.05 Å) and 1 C at 1.49 Å"}, "lowest_mixture_of_other_formulas": [{"formula": "(NH4)4(CO3)(HCO3)2·H2O", "space_group": "Fmm2", "share_of_atoms": 0.597, "formation_energy_eV_per_atom": -0.915, "structure_is_from": "the Materials Project"}, {"formula": "H2O", "space_group": "R-3", "share_of_atoms": 0.29, "formation_energy_eV_per_atom": -1.067, "structure_is_from": "the Materials Project"}, {"formula": "As", "share_of_atoms": 0.065}, {"formula": "C", "share_of_atoms": 0.048}], "energy_above_that_mixture_meV_per_atom": 102}, "measured": ["Measured at an unlisted temperature: a = 18.971 Å, b = 4.655 Å, c = 15.045 Å and β = 127.09° (Wilkinson and Harrison, Acta Crystallographica E, 2005; COD 2206234). The relaxed volume is 3.2% smaller. In the measured cell, the relaxed fractional coordinates put every atom but H within 0.09 Å of its measured place, and every H within 0.31 Å. A measured place of H is often rough, above all where it was found with X-rays, which hardly see H and put it too near the atom that it is bonded to.", "Measured: volume 8.55 Å³/atom (293 K, diffraction)."], "structure": {"cell": {"a": 18.906, "b": 4.582, "c": 14.914, "beta": 127.45}, "sites": [["C", "4e", 0, 0.1321, 0.25], ["C", "8f", 0.0817, 0.3196, 0.2963], ["H", "8f", -0.0079, 0.2356, 0.9405], ["H", "8f", 0.0118, -0.0088, 0.3171], ["H", "8f", 0.0729, 0.4553, 0.2301], ["H", "8f", 0.0952, 0.4602, 0.3642], ["H", "8f", 0.154, 0.0093, 0.2808], ["H", "8f", 0.1755, 0.0128, 0.4104], ["H", "8f", 0.1584, 0.3854, 0.6575], ["H", "8f", 0.217, 0.2736, 0.3758], ["As", "8f", 0.1405, 0.1577, 0.082], ["O", "8f", 0.0492, 0.3339, 0.9661], ["O", "8f", 0.105, 0.0947, 0.628], ["O", "8f", 0.1946, 0.4281, 0.1829], ["O", "8f", 0.2053, 0.0408, 0.0501], ["N", "8f", 0.162, 0.1364, 0.3434]], "relaxed_in": "r²SCAN+rVV10", "before_relaxation": {"source": "a measured one from the Crystallography Open Database", "space_group": "C2/c", "cell": {"a": 18.971, "b": 4.655, "c": 15.045, "beta": 127.09}, "sites": [["C", "4e", 0, 0.1354, 0.25], ["C", "8f", 0.0812, 0.3195, 0.2966], ["H", "8f", 0.0016, 0.2219, 0.9482], ["H", "8f", 0.0095, 0.013, 0.3085], ["H", "8f", 0.0718, 0.4408, 0.2379], ["H", "8f", 0.0901, 0.4434, 0.3544], ["H", "8f", 0.1525, 0.0243, 0.2912], ["H", "8f", 0.1722, 0.0406, 0.4005], ["H", "8f", 0.1747, 0.4115, 0.6611], ["H", "8f", 0.207, 0.2566, 0.3667], ["As", "8f", 0.1399, 0.1519, 0.0801], ["O", "8f", 0.0494, 0.3171, 0.965], ["O", "8f", 0.1064, 0.0954, 0.6273], ["O", "8f", 0.1914, 0.4197, 0.1769], ["O", "8f", 0.2048, 0.0381, 0.0498], ["N", "8f", 0.1612, 0.1427, 0.3434]]}}, "notes_on_the_results": {"notes": ["DFT reaches this structure both by itself and after a learned potential has taken the relaxation's first steps. No distortion of lower symmetry was looked for, except any that an order of spins or orbitals brings, so the crystal may be unstable against one.", "The strongest bonds, judged by their lengths, form separate C₃H₁₂N₂ and H₂AsO₄ groups, and the shortest contact between those is H–O at 1.56 Å. That joins two of one kind of part, and not parts of different kinds. Between atoms other than H it is O–O at 2.58 Å.", "The formation energy is relative to graphite, H₂ molecules, grey As, O₂ molecules and N₂ molecules.", "The relaxed crystal is itself among the listed phases, and the Materials Project or the COD lists a sample in its space group.", "No moments survive from a start with parallel spins.", "The band gap is indirect, from the zone-boundary point k = (0.5, 0.5, −0.5) to Γ. The least direct gap lies at Γ. Here k is in the reciprocal axes of the conventional cell."]}, "run_times": {"relaxation_and_ground_state": ["The learned potential PET-MAD, first guess at the structure, which DFT may not use (62 atoms): 17 s on 4 vCPUs (Intel Xeon).", "r²SCAN+rVV10 single point, 2 runs (62 atoms, 20 k-points, spin-polarised): 12 to 14 s each on 16 vCPUs.", "r²SCAN+rVV10 relaxation, 4 runs (62 atoms): from 17 s (24 k-points, 5 steps) to 40 s (20 k-points, 11 steps) on 16 vCPUs, summing to 1.7 min.", "r²SCAN+rVV10 single point with band energies, 2 runs (62 atoms, 20 k-points): 13 s (bands at 28 k-points) and 21 s (bands at 62 k-points) on 16 vCPUs (AMD EPYC).", "Together these used 44 vCPU-minutes."]}}